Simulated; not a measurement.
{"formula": "Fe2Sc2O7", "space_group": "Fd-3m", "property": "phonon spectrum", "method": {"name": "harmonic phonons by finite displacements in r²SCAN+U", "program": "The DFT code for the forces and phonopy 4.13 for the interpolation, with our own scripts for the force constants and sums", "known_error": "In our tests on crystals that r²SCAN makes magnetic metals, the highest optical frequency at Γ, without any longitudinal shift, was typically 4% from the measured one and at worst 19% (12 crystals), but it gave a stable ferromagnet (hcp Co) a large imaginary mode in two programs."}, "notes": ["The force constants are from frozen waves at 3 distinct wavevectors, on a superlattice that is at least 13 Å across.", "The electrons are smeared by 0.15 eV, which weakens any anomaly that comes from the Fermi surface.", "The sums over the modes are given whether or not the crystal survives to each temperature, and leave out anharmonicity, thermal expansion, the electrons' part and the spins' part.", "The k-points can move a metal's low modes far: in our tests a denser mesh raised one by half in one metal, and made a large imaginary one real in another.", "An instability that the Fermi surface causes between the calculated wavevectors could be missed, as could a weak one to a uniform strain.", "The Debye temperature is that of a Debye spectrum with the same mean frequency, and can lie far from the usual one, which rests on the sound waves.", "The dispersion's lines are in the reciprocal axes of the conventional cell, and run from Γ up to the wave that doubles the primitive cell. A point with * is interpolated, which is least sure for the lowest branches, and can make a real mode imaginary.", "The remaining notes are on the crystal's structure and ground state.", "r²SCAN+U can choose the wrong magnetic order, or give one to a crystal that really has none."], "caution": "Some of these results are doubtful; see the notes after them.", "values": {"has_imaginary_modes": false, "highest_frequency_cm-1": 684, "optical_frequencies_at_gamma_cm-1": [60, 60, 60, 139, 139, 139, 144, 144, 187, 187, 187, 192, 192, 192, 197, 197, 197, 206, 206, 206, 206, 206, 246, 246, 246, 269, 269, 269, 309, 309, 309, 317, 317, 358, 365, 387, 387, 387, 391, 391, 391, 433, 433, 433, 455, 455, 466, 466, 466, 467, 500, 527, 527, 527, 565, 565, 565, 571, 571, 571, 682, 682, 682], "frequencies_at_zone_boundary_cm-1": {"L": [56, 97, 97, 116, 116, 130, 130, 135, 135, 155, 166, 167, 167, 175, 175, 175, 175, 190, 190, 211, 231, 243, 243, 252, 257, 260, 267, 269, 269, 275, 308, 308, 326, 333, 338, 338, 350, 350, 361, 376, 376, 383, 383, 386, 420, 420, 435, 453, 453, 458, 464, 511, 511, 516, 516, 544, 554, 554, 554, 559, 626, 626, 638, 638, 644, 681], "X": [79, 79, 106, 106, 111, 111, 117, 117, 161, 161, 165, 165, 182, 182, 193, 193, 194, 194, 213, 213, 218, 218, 228, 228, 271, 271, 275, 275, 293, 293, 316, 316, 329, 329, 330, 330, 335, 335, 364, 364, 377, 377, 393, 393, 400, 400, 443, 443, 446, 446, 490, 490, 519, 519, 552, 552, 555, 555, 557, 557, 580, 580, 660, 660, 664, 664]}, "dispersion_cm-1": {"(ζ, 0, 0)": {"ζ = 0": [0, 0, 0, 60, 60, 60, 139, 139, 139, 144, 144, 187, 187, 187, 192, 192, 192, 197, 197, 197, 206, 206, 206, 206, 206, 246, 246, 246, 269, 269, 269, 309, 309, 309, 317, 317, 358, 365, 387, 387, 387, 391, 391, 391, 433, 433, 433, 455, 455, 466, 466, 466, 467, 500, 527, 527, 527, 565, 565, 565, 571, 571, 571, 682, 682, 682], "ζ = 1/2*": [60, 60, 77, 77, 85, 136, 136, 136, 140, 140, 141, 147, 166, 189, 193, 193, 198, 200, 211, 212, 212, 230, 230, 235, 239, 258, 259, 259, 282, 282, 283, 289, 314, 314, 329, 345, 346, 351, 370, 370, 380, 389, 389, 399, 424, 430, 447, 447, 457, 467, 467, 468, 476, 507, 534, 534, 546, 551, 551, 575, 582, 611, 611, 645, 683, 683], "ζ = 1": [79, 79, 106, 106, 111, 111, 117, 117, 161, 161, 165, 165, 182, 182, 193, 193, 194, 194, 213, 213, 218, 218, 228, 228, 271, 271, 275, 275, 293, 293, 316, 316, 329, 329, 330, 330, 335, 335, 364, 364, 377, 377, 393, 393, 400, 400, 443, 443, 446, 446, 490, 490, 519, 519, 552, 552, 555, 555, 557, 557, 580, 580, 660, 660, 664, 664]}, "(ζ, ζ, 0)": {"ζ = 0": [0, 0, 0, 60, 60, 60, 139, 139, 139, 144, 144, 187, 187, 187, 192, 192, 192, 197, 197, 197, 206, 206, 206, 206, 206, 246, 246, 246, 269, 269, 269, 309, 309, 309, 317, 317, 358, 365, 387, 387, 387, 391, 391, 391, 433, 433, 433, 455, 455, 466, 466, 466, 467, 500, 527, 527, 527, 565, 565, 565, 571, 571, 571, 682, 682, 682], "ζ = 1/2*": [72, 88, 94, 99, 113, 126, 140, 147, 147, 149, 154, 154, 170, 172, 175, 188, 191, 194, 208, 213, 218, 223, 229, 233, 250, 268, 275, 286, 292, 293, 298, 305, 307, 319, 322, 337, 338, 355, 370, 373, 380, 384, 389, 398, 406, 423, 437, 438, 458, 464, 474, 493, 508, 529, 529, 537, 542, 552, 566, 567, 571, 620, 640, 642, 666, 682], "ζ = 1": [79, 79, 106, 106, 111, 111, 117, 117, 161, 161, 165, 165, 182, 182, 193, 193, 194, 194, 213, 213, 218, 218, 228, 228, 271, 271, 275, 275, 293, 293, 316, 316, 329, 329, 330, 330, 335, 335, 364, 364, 377, 377, 393, 393, 400, 400, 443, 443, 446, 446, 490, 490, 519, 519, 552, 552, 555, 555, 557, 557, 580, 580, 660, 660, 664, 664]}, "(ζ, ζ, ζ)": {"ζ = 0": [0, 0, 0, 60, 60, 60, 139, 139, 139, 144, 144, 187, 187, 187, 192, 192, 192, 197, 197, 197, 206, 206, 206, 206, 206, 246, 246, 246, 269, 269, 269, 309, 309, 309, 317, 317, 358, 365, 387, 387, 387, 391, 391, 391, 433, 433, 433, 455, 455, 466, 466, 466, 467, 500, 527, 527, 527, 565, 565, 565, 571, 571, 571, 682, 682, 682], "ζ = 1/4*": [58, 63, 63, 85, 85, 119, 138, 138, 141, 141, 144, 163, 163, 173, 180, 180, 195, 195, 204, 204, 215, 225, 234, 237, 237, 262, 266, 266, 277, 277, 288, 295, 307, 307, 332, 340, 340, 350, 364, 383, 383, 392, 392, 392, 435, 435, 449, 451, 457, 457, 471, 471, 473, 499, 531, 531, 548, 557, 557, 565, 587, 587, 612, 671, 671, 681], "ζ = 1/2": [56, 97, 97, 116, 116, 130, 130, 135, 135, 155, 166, 167, 167, 175, 175, 175, 175, 190, 190, 211, 231, 243, 243, 252, 257, 260, 267, 269, 269, 275, 308, 308, 326, 333, 338, 338, 350, 350, 361, 376, 376, 383, 383, 386, 420, 420, 435, 453, 453, 458, 464, 511, 511, 516, 516, 544, 554, 554, 554, 559, 626, 626, 638, 638, 644, 681]}}, "density_of_states": {"bin_width_cm-1": 40, "percent_of_modes": [0, 2, 6, 9, 10, 9, 7, 8, 7, 9, 4, 6, 4, 8, 4, 2, 4, 1]}, "mean_frequency_cm-1": 336, "mean_frequency_by_element_cm-1": {"Fe": 289, "Sc": 195, "O": 389}, "debye_temperature_of_the_mean_frequency_K": 644, "widest_gap_cm-1": 0, "zero_point_energy_meV_per_atom": 62.4, "vibrational_free_energy_meV_per_atom": {"50 K": 62, "100 K": 61, "200 K": 52, "298 K": 36, "600 K": -51, "1000 K": -223}, "vibrational_entropy_J_per_K_mol_atoms": {"50 K": 0.9, "100 K": 4.3, "200 K": 12.4, "298 K": 19.5, "600 K": 34.8, "1000 K": 47.0}, "isochoric_heat_capacity_J_per_K_mol_atoms": {"50 K": 2.4, "100 K": 7.8, "200 K": 15.8, "298 K": 19.7, "600 K": 23.4, "1000 K": 24.4}, "isochoric_specific_heat_at_298_K_J_per_g_K": 0.69, "mean_on_site_force_constant_N_per_m": {"Fe": 326, "Sc": 138, "O": 167}, "rms_displacement_along_one_axis_at_298_K_Å": {"Fe": 0.06, "Sc": 0.101, "O": 0.085}, "rms_displacement_along_one_axis_at_0_K_Å": {"Fe": 0.036, "Sc": 0.051, "O": 0.058}}, "structure": {"origin_choice": 2, "cell": {"a": 9.692}, "sites": [["Fe", "16c", 0, 0, 0], ["Sc", "16d", 0.5, 0.5, 0.5], ["O", "8b", 0.375, 0.375, 0.375], ["O", "48f", 0.3383, 0.125, 0.125]], "relaxed_in": "r²SCAN+U (U = 2.5 eV on Fe)", "starting_structure": "a guess, made by putting other elements into another crystal's structure, and relaxing or resizing it with learned potentials"}, "ground_state": {"method": "r²SCAN+U", "program": "dft", "energy_above_hull_meV_per_atom": 96, "magnetic_order": "ferromagnetic"}, "notes_on_the_results": {"notes": ["The zone's boundary is listed only where a wave doubles the cell. The softest mode there has 98% of its kinetic energy on Sc, and moves the atoms mostly across the wavevector. Sc moves furthest.", "The spectrum has no gap wider than 6 cm⁻¹.", "It's calculated as a metal, without LO–TO splitting, so if the real crystal has a gap, the top of each band of modes may be too low.", "The forces are those of its calculated ferromagnetic order at 0 K.", "The remaining notes are on the crystal's structure and ground state.", "The Fe ions lie on a symmetry axis and, by a rough count from the net moment, may have their d level partly filled, and no run started from a Jahn–Teller distortion that alternates from ion to ion. So r²SCAN+U could have missed a gap that needs such a distortion, or an order of the orbitals or charges.", "The crystal comes out as a metal with its U, which suits insulators: a U favours moments, and an order of charges or orbitals that would open a gap can be missed."]}, "run_times": {"this_property": ["r²SCAN+U single point (22 atoms, 6×6×6 k-mesh, spin-polarised): 27 s on 4 vCPUs (AMD EPYC).", "r²SCAN+U single point, 19 runs (spin-polarised): from 51 s (22 atoms, 6×6×6 k-mesh) to 2.6 min (44 atoms, 108 k-points) on 16 vCPUs (AMD EPYC), summing to 33 min.", "phonopy, phonon spectrum and thermal properties from given force constants (22 atoms): 4 s on 4 vCPUs (AMD EPYC).", "phonopy, phonon density of states from given force constants (22 atoms): 3 s on 4 vCPUs (AMD EPYC).", "phonopy, phonon dispersion from given force constants (22 atoms): 3 s on 4 vCPUs (AMD EPYC).", "Together these used 9.0 vCPU-hours."]}}